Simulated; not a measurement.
{"formula": "Li2BrCl", "space_group": "P3m1", "property": "refractive index and optical absorption", "method": {"name": "r²SCAN by independent particles, moved to HSE06's gap, without excitons, local fields, phonons or spin–orbit coupling", "program": "dft", "known_error": "In our tests on 54 crystals with direct gaps over 1.2 eV, it missed the refractive index measured below the gap by 3% on average, while Abbe numbers were about a quarter too high, and absorption near the edge was often only half the measured."}, "notes": ["The onsets rest on HSE06's gap, which is too narrow in such halides, and leave out excitons, which lower a real edge and so take back part of that error. In our tests on five, that gap lay from 1.5 eV under the measured edge of absorption to 0.3 above it.", "The remaining notes are on the crystal's structure and ground state.", "The gap of a halide in r²SCAN is typically 25 to 35% too narrow, by our tests."], "caution": "Some of these results are doubtful; see the notes after them.", "structure": {"cell": {"a": 4.028, "c": 6.461}, "sites": [["Li", "1a", 0, 0, 0], ["Li", "1b", "1/3", "2/3", 0.4668], ["Br", "1a", 0, 0, 0.6047], ["Cl", "1b", "1/3", "2/3", 0.1019]], "relaxed_in": "r²SCAN", "starting_structure": "a calculated one, made by putting other elements into a structure from the Materials Project or the Crystallography Open Database and relaxing it with the learned potential PET-OMat"}, "values": {"refractive_index_at_long_wavelengths": 1.62, "electronic_permittivity": 2.64, "refractive_index_at_589_nm": 1.65, "refractive_index_at_589_nm_by_polarisation": {"across c": 1.64, "along c": 1.65}, "birefringence_at_long_wavelengths": 0.006, "birefringence_at_589_nm": 0.006, "abbe_number": 45, "onset_of_direct_absorption_at_1_per_μm_eV": 6.39, "onset_above_band_gap_eV": 0.04, "onset_of_direct_absorption_at_10_per_μm_eV": 7.37, "direct_absorption_at_589_nm_per_μm": 0, "efficiency_of_an_ideal_solar_cell_0.5_μm_thick_by_direct_absorption_percent": 0.0}, "ground_state": {"method": "r²SCAN", "program": "dft", "energy_above_hull_meV_per_atom": 8, "magnetic_order": "none"}, "notes_on_the_results": {"notes": ["Every transition is moved up by 0.55 eV, which makes the least direct gap 6.36 eV, as in HSE06. That is also its band gap.", "The transition across r²SCAN's least direct gap, at Γ, is allowed: its Kane energy 2|p|²/m is 3.73 eV, as a mean over polarisations (5.6 across c and 0.00 along c). That is summed over the 2 transitions within about 0.03 eV of the lowest.", "Some polarisation reaches 1 per μm at 6.37 eV, and at 6.65 eV all of them do, a spread of 0.28 eV. By axis, it is first reached at 6.37 eV across c and 6.65 eV along c.", "Up to 13 eV, the mean ε₂, smoothed by 0.1 eV, has peaks of 4.4 at 9.0 eV, 4.8 at 10.4 eV and 5.9 at 11.5 eV.", "Spin–orbit coupling, which is left out, narrows the least direct gap by 0.18 eV, and may move the onsets by as much."]}, "run_times": {"this_property": ["HSE06 single point with band energies (4 atoms, 75 k-points, bands at 3 k-points): 5 s on 16 vCPUs (AMD EPYC).", "r²SCAN single point with independent-particle optics (4 atoms, 240 k-points, 30 bands, k·p interpolation between the k-points): 22 s on 4 vCPUs (Intel Xeon).", "r²SCAN single point with independent-particle optics (4 atoms, 240 k-points, 1 k-point for the optics, 12 empty bands): 7 s on 4 vCPUs (Intel Xeon).", "Together these used 3.3 vCPU-minutes."]}}